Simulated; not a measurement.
{"formula": "Sc2MgAg", "space_group": "Fm-3m", "property": "orbital make-up of the electronic states", "method": {"name": "r²SCAN, with Löwdin's projections of the states", "program": "our DFT code", "known_error": "In our tests on 61 crystals, our DFT code and VASP agreed within 0.05 eV on a centre and 1 point on a share nine times in ten, but another choice of orbitals often changes a share by 10 to 60% of itself, and typically moves a centre by 0.1 eV, or by 0.3 for an early metal's d and 0.7 for a metal's p."}, "notes": ["Our DFT code projects the states on free atoms' orbitals, made orthogonal by Löwdin's method, and our own script averages over energy, so counts and shares are approximate.", "A shell's centre is the mean energy of the middle 80% of its filled states, over all its element's atoms, and its marks are the means around their 10% and 90% points. Its count includes its share of the bonds, so a formally empty shell has one too.", "Energies are from the Fermi level, and states are counted down to −12 eV, or −17 for Sc 3d. A shell may have gaps between its marks, so its centre is a mean and needn't be a level. Weight in a distant band can pull a mark far out, and the centre too.", "Densities of states are of both spins, and are converged to about 5%, except beside narrow peaks and in dips. Those at the Fermi level are averaged over about 0.1 eV, so beside a steep edge they take in its tail.", "The rest of the states lies in shells that aren't named, such as most elements' outer s, or in no orbital, as between the atoms. Most metals' empty p shells aren't projected on, so their neighbours' counts and shares take in part of that weight.", "The d shell of Sc is wide enough to take in part of the neighbours' states, so its weight in the filled states and at the Fermi level can be too high."], "caution": "The crystal's structure or ground state is in some doubt; see the notes after the results.", "values": {"filled_shells": {"Sc 3d": {"electrons_per_atom": 1.9, "centre_eV": -1.29, "lower_mark_eV": -4.0, "upper_mark_eV": -0.2}, "Ag 4d": {"electrons_per_atom": 9.7, "centre_eV": -5.09, "lower_mark_eV": -5.3, "upper_mark_eV": -4.8}}, "states_at_the_fermi_level_per_eV_per_atom": 0.82, "mean_states_per_eV_per_atom_in_ranges_from_the_fermi_level": {"−1.5 to 0 eV": 0.7, "−0.3 to 0 eV": 0.75, "0 to 0.3 eV": 1.1, "0 to 1.5 eV": 1.1}, "shares_at_the_fermi_level_percent": {"Sc 3d": 72, "Ag 4d": 3, "the rest": 25}, "states_at_the_fermi_level_per_eV_per_atom_of_its_element": {"Sc 3d": 1.18, "Ag 4d": 0.1}}, "structure": {"cell": {"a": 6.984}, "sites": [["Sc", "8c", 0.25, 0.25, 0.25], ["Mg", "4a", 0, 0, 0], ["Ag", "4b", 0.5, 0.5, 0.5]], "relaxed_in": "r²SCAN", "starting_structure": "a calculated one from the Alexandria database"}, "ground_state": {"method": "r²SCAN", "program": "our DFT code", "energy_above_hull_meV_per_atom": 45, "magnetic_order": "none"}, "notes_on_the_results": {"notes": ["Within 1.5 eV of the Fermi level the density of states, per eV and atom and averaged over about 0.1 eV, is highest (1.87) at +0.35 eV. It stays above half of that from +0.12 to +0.53 eV. Within 1.5 eV of the Fermi level it is lowest (0.34) at the lower end of that range.", "The remaining notes are on the crystal's structure and ground state.", "Another structure of this formula, one from Alexandria in space group P4/mmm, lies 34 meV per atom below the crystal."]}, "run_times": {"this_property": ["Our DFT code, r²SCAN single point with density of states (4 atoms, 9×9×9 k-mesh, 16×16×16 k-mesh for the density of states): 12 s on 4 vCPUs (Intel Xeon)."]}}